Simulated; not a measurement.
{"formula": "Cu3SeI", "space_group": "P1", "property": "orbital make-up of the electronic states", "method": {"name": "r²SCAN+rVV10, with Löwdin's projections of the states", "program": "our DFT code", "known_error": "In our tests on 61 crystals, our DFT code and VASP agreed within 0.05 eV on a centre and 1 point on a share nine times in ten, but another choice of orbitals often changes a share by 10 to 60% of itself, and typically moves a centre by 0.1 eV, or by 0.3 for an early metal's d and 0.7 for a metal's p."}, "notes": ["Our DFT code projects the states on free atoms' orbitals, made orthogonal by Löwdin's method, and our own script averages over energy, so counts and shares are approximate.", "A shell's centre is the mean energy of the middle 80% of its filled states, over all its element's atoms, and its marks are the means around their 10% and 90% points. Its count includes its share of the bonds, so a formally empty shell has one too.", "Energies are from the valence-band top, and states are counted down to −12 eV, or −17 for Se 4p and I 5p. A shell may have gaps between its marks, so its centre is a mean and needn't be a level. Weight in a distant band can pull a mark far out, and the centre too.", "The shares of the highest filled and the lowest empty state are means over any states that are degenerate with them. Those within 0.3 eV can differ, since a flatter band nearby can outweigh that state.", "These states are calculated without spin–orbit coupling, which would split I 5p and Se 4p.", "The remaining notes are on the crystal's structure and ground state.", "r²SCAN binds monovalent Cu in halides too weakly against divalent Cu and the metal, by 0.3 to 0.5 eV for each Cu atom in our tests against measurement. So it makes the real CuCl, CuBr and CuI unstable, and halides with less Cu too stable.", "r²SCAN+rVV10 puts Cu's and Ag's filled d levels too high, so such a compound's gap is typically 0.6 to 1.1 eV too narrow, and can close."], "caution": "Some of these results are doubtful; see the notes after them.", "values": {"filled_shells": {"Cu 3d": {"electrons_per_atom": 9.8, "centre_eV": -2.9, "lower_mark_eV": -4.4, "upper_mark_eV": -1.7}, "Se 4p": {"electrons_per_atom": 4.8, "centre_eV": -4.5, "lower_mark_eV": -6.8, "upper_mark_eV": -1.2}, "I 5p": {"electrons_per_atom": 5.4, "centre_eV": -3.73, "lower_mark_eV": -5.8, "upper_mark_eV": -1.4}}, "shares_within_0.3_eV_of_the_valence_band_top_percent": {"Se 4p": 50, "Cu 3d": 43, "I 5p": 2, "the rest": 4}, "shares_within_0.3_eV_of_the_conduction_band_bottom_percent": {"Se 4p": 28, "Cu 3d": 17, "I 5p": 4, "the rest": 50}, "shares_of_the_highest_filled_state_percent": {"Se 4p": 54, "Cu 3d": 42, "I 5p": 2, "the rest": 2}, "shares_of_the_lowest_empty_state_percent": {"Se 4p": 27, "Cu 3d": 20, "I 5p": 3, "the rest": 50}}, "structure": {"cell": {"a": 3.937, "b": 4.201, "c": 6.998, "alpha": 87.69, "beta": 88.51, "gamma": 62.25}, "sites": [["Cu", "1a", 0, 0, 0], ["Cu", "1a", 0.3026, 0.3734, 0.1124], ["Cu", "1a", 0.6917, 0.6291, 0.8557], ["Se", "1a", 0.6072, 0.748, 0.1908], ["I", "1a", 0.9034, 0.0806, 0.6376]], "relaxed_in": "r²SCAN+rVV10", "starting_structure": "a calculated one from the Alexandria database"}, "ground_state": {"method": "r²SCAN+rVV10", "program": "our DFT code", "energy_above_hull_meV_per_atom": 48, "magnetic_order": "none"}, "notes_on_the_results": {"notes": ["The rest of the states lies in shells that aren't named, such as most elements' outer s, or in no orbital, as between the atoms. At the conduction-band bottom it is so large that the named shells are a poor description. Most metals' empty p shells aren't projected on, so their neighbours' counts and shares take in part of that weight."]}, "run_times": {"this_property": ["Our DFT code, r²SCAN+rVV10 single point with density of states (5 atoms, 360 k-points, 1,920-point k-mesh for the density of states): 66 s on 16 vCPUs (Intel Xeon)."]}}